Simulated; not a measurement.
{"formula": "Cs2AgErCl6", "space_group": "Fm-3m", "property": "Bader charges", "method": {"name": "r²SCAN+rVV10, with Bader's analysis of the density", "program": "our DFT code", "known_error": "In our tests on ten compounds of lanthanides with 4f in the core, our DFT code's charge on the lanthanide was 0.03 to 0.08 e higher than VASP's, and no other element's differed by more."}, "notes": ["A Bader charge is not an oxidation state: in a salt it's usually smaller, and in an alloy it also counts how the atoms share the space.", "Our own script averages the atoms' charges, and gives any maximum of the density on a bond between two like atoms of a non-metal or metalloid to those atoms.", "The remaining notes are on the crystal's structure and ground state.", "Er is calculated as trivalent, with its 4f electrons held in the core, so their moment and levels are left out. Its PAW file is pslibrary's, regenerated with an added f projector that was set by agreement with VASP.", "r²SCAN+rVV10 puts Cu's and Ag's filled d levels too high, so such a compound's gap is typically 1 to 2 eV too narrow, and can close."], "structure": {"cell": {"a": 10.576}, "sites": [["Cs", "8c", 0.25, 0.25, 0.25], ["Ag", "4a", 0, 0, 0], ["Er", "4b", 0.5, 0.5, 0.5], ["Cl", "24e", 0.2551, 0, 0]], "relaxed_in": "r²SCAN+rVV10", "starting_structure": "a calculated one from the Alexandria database"}, "values": {"mean_charges_e": {"Cs": 0.88, "Ag": 0.65, "Er": 2.1, "Cl": -0.75}, "mean_basin_volumes_Å3": {"Cs": 37.9, "Ag": 18.5, "Er": 13.9, "Cl": 31.2}}, "ground_state": {"method": "r²SCAN+rVV10", "program": "our DFT code", "energy_above_hull_meV_per_atom": 0, "magnetic_order_without_4f_moments": "none"}, "run_times": {"this_property": ["Our DFT code, r²SCAN+rVV10 single point with Bader charges (10 atoms, 5×5×5 k-mesh): 26 s on 4 vCPUs (Intel Xeon)."]}}